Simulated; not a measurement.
{"film": "amorphous InGaZnO₄ of low density (5.24 g/cm³)", "defect": "an added water molecule", "series": "Water molecules in amorphous InGaZnO₄ of low density (5.24 g/cm³), from site to site", "method": "Plane-wave PAW DFT in our DFT code, at the one k-point (¼, ¼, ¼) and at the film's own fixed lattice. r²SCAN found the structures, with the middle of a smooth cutoff at 330 eV in the searches and then at 540 eV. HSE06, DD-PBE0 and HISS are single points at those structures, at 510 eV. DD-PBE0 has 1/ε∞ = 0.307 of exact exchange, by the film's calculated ε∞, and HISS is a double range-separated hybrid. An even number of electrons was relaxed without spin, and then tested for a lower magnetic state in r²SCAN, but not in the hybrids. \"HSE06, relaxed\" is no single point, but has each structure converged again in HSE06. At each charge DFT relaxed starting structures about the site. Where a first round of those gave a form of the wanted sort, with an even number of electrons, a learned potential proposed more. The lowest form of that sort was taken, which needn't be the lowest in the cell. Where hops were searched, it then settled, step by step, into any lower minimum that it reaches with its charge kept, either over less than 0.2 eV or, if that minimum is no hop away, by a way no higher than its lowest hop. The film wasn't annealed about it. Only the neutral molecule was searched, whole or split into two hydroxyls. For those, each H in turn was also tried on every O within 6 Å of the chosen one, so they needn't be neighbours. The first starts lay within about 3.5 Å of the chosen O, and were followed wherever they relaxed to. No dispersion correction was added, which would lower a molecule's energy in the film. Its turning and rattling are treated as harmonic vibrations, which is crude in a wide void. A formation energy counts from the free molecule at rest. The edges are from a 2×2×2 mesh through Γ. Electrons that spread over more than a quarter of the atoms are the band's, and give no value. Atoms' charges and spins, lengths and harmonic wavenumbers are r²SCAN's, the last with all but the defect's own atoms held. A free energy adds the ideal gases, those atoms' modes and an O₂'s spin states, less the chosen O's three modes for each O of the film that those atoms include or replace, and no other change in the film's vibrations or edges. To see whether the glass itself had relaxed, each of r²SCAN's forms was undone and relaxed, which can miss a gain. A form one hop away wasn't, and may include one. It's the end of a hop that was recorded, and others may end lower. In, Ga and Zn count as bonded to O, F or N within 2.65, 2.35 and 2.5 Å, and to Cl within 0.35 more. Two anions are bonded within 2.1 Å, or 2.3 with Cl. A metal's count of O leaves out an added O₂. Its bond to O is broken or made if it passes that length by 0.15 Å on both sides. Coordinates are in Å from the middle of the defect's anions, or from the O that has most of a lone hole, as are a form's distances to the chosen site and to other forms. The film's change leaves out any atom that is added or taken out, with its bonds.", "film's_making": "The film is modelled by 8 cubic, periodic and stoichiometric cells of 168 atoms, with no surface and no hydrogen of their own. A learned potential cooled each from a melt, at 10 K/ps from 1,900 to 700 K, in a swollen box that it then released, which left it less dense, with wider voids. r²SCAN relaxed the cells to zero pressure, though a cube keeps a shear stress of about 1 GPa, and aged them: it put a vacancy (neutral, and +2) or a proton at each O, or a hydride beside each metal atom, relaxed, undid that and relaxed again, and kept any form that was over 0.04 eV lower with no O–O or metal–metal bond. A wider search can still find lower ones. A sputtered or ALD film isn't made so, and its structure may differ.", "known_errors": "At 30 sites of ten such defects in three compositions, r²SCAN's search was repeated with up to twice the starts and other random shakes. Of their 55 forms, 51 kept their energy within 0.05 eV. The other four differed by 0.3 to 0.5 eV (20 to 35% of r²SCAN's mean gap), two each way, so a search can miss a lower form. In cells four times as large, relaxed again in r²SCAN at the lower cutoff and with no new search, 55 formation energies moved by 0.13 eV, and 39 levels by 0.12 (root mean squares; both about 9% of that gap). Those of charged added O, of two holes and of two trapped electrons moved by up to 0.5. At the same structures, 16 r²SCAN levels differed in VASP by 0.04 eV, and 47 formation energies by 0.08 (root mean squares; 3 and 6% of that gap).", "lab_check": "No energy or level of this defect in an amorphous film was compared with a measurement, so those and their trends with composition are unchecked. In crystals, the enthalpies of making Zn(OH)₂, GaOOH and In(OH)₃ from their metals' oxides and water vapour were compared with measured ones, at 298 K and with r²SCAN's harmonic modes. HSE06's were 20% off (0.14 eV for each H₂O; a root mean square), within our bar of 0.2 eV, DD-PBE0's 19%, HISS's 18% and r²SCAN's 6%. HSE06's changes between metals were off by 97% of the measured changes (0.2 eV), which misses our bar of 50%, mostly as it binds GaOOH's water too weakly. The other hybrids' were about as far off, and r²SCAN's by 25%.", "cell": {"atoms": "In24 Ga24 Zn24 O96", "side_Å": 13.5, "film's_density_g/cm³": 5.24}, "site": "cell 4, site 130, an O that was chosen beside its cell's widest void", "cell's_gap_eV": {"r²SCAN": 1.56, "HSE06": 2.66, "DD-PBE0": 3.91, "HISS": 3.53, "HSE06, relaxed": 2.73}, "charges": [{"charge": "0", "starting_structures": "165", "it_is": "two hydroxyls", "its_anions": [{"atom": "O", "its_metals_(and_how_many_O_each_has)": "Zn at 2.11 Å (4 O), In at 2.19 Å (5 O), Zn at 2.23 Å (4 O)", "Bader_charge_e": -1.28}, {"atom": "O", "its_metals_(and_how_many_O_each_has)": "Zn at 1.95 Å (3 O), Zn at 1.95 Å (4 O)", "Bader_charge_e": -1.24}], "hydrogen": [{"nearest_O_Å": 0.963, "next_O_Å": 2.99, "between_those_O_Å": 3.81, "nearest_O's_metals": "Zn at 1.95 Å (3 O), Zn at 1.95 Å (4 O)", "other_H_Å": 3.848, "Bader_charge_e": 0.57}, {"nearest_O_Å": 0.987, "next_O_Å": 1.8, "between_those_O_Å": 2.74, "nearest_O's_metals": "Zn at 2.11 Å (4 O), In at 2.19 Å (5 O), Zn at 2.23 Å (4 O)", "other_H_Å": 3.848, "Bader_charge_e": 0.61}], "from_the_chosen_site_Å": 4.76, "film's_change": {"furthest_move": "Zn by 1.38 Å", "move_over_0.5_Å": "2 Zn", "bonds_broken": "2 Zn–O"}, "atoms_within_3.5_Å_xyz": "Zn -1.10 0.00 0.51; O 0.04 -1.62 -0.22; O -0.04 1.62 0.22; H 0.08 -1.53 -1.20; H -0.42 2.20 -0.44; O -0.98 -0.34 2.41; Zn 2.27 -1.56 -0.06; O -2.77 0.02 -0.45; O 2.07 -1.22 1.88; Zn 0.80 2.48 1.76; O 2.81 -0.51 -1.52; Ga 0.69 -0.66 3.11; O 1.56 1.14 2.78; O 0.65 -1.82 -2.88", "its_own_atoms'_wavenumbers_cm⁻¹": [3793, 3311, 1044, 935, 874, 466, 430, 388, 322, 311, 277, 138], "formation_energy_eV": {"r²SCAN": -1.15, "HSE06": -0.99, "DD-PBE0": -1.01, "HISS": -1.08, "HSE06, relaxed": -1.0}, "to_add_for_a_free_energy_eV": {"against": "0.01 bar of H₂O", "100 °C": 0.81}, "lowest_form_of_the_other_sort": {"it_is": "a whole molecule", "its_anions": [{"atom": "O", "its_metals_(and_how_many_O_each_has)": "Zn at 2.09 Å (4 O)", "Bader_charge_e": -1.22}], "hydrogen": [{"nearest_O_Å": 0.97, "next_O_Å": 2.42, "between_those_O_Å": 3.34, "nearest_O's_metals": "Zn at 2.09 Å (4 O)", "other_H_Å": 1.567, "Bader_charge_e": 0.6}, {"nearest_O_Å": 0.999, "next_O_Å": 1.71, "between_those_O_Å": 2.71, "nearest_O's_metals": "Zn at 2.09 Å (4 O)", "other_H_Å": 1.567, "Bader_charge_e": 0.64}], "from_the_chosen_site_Å": 3.56, "film's_change": {"furthest_move": "Zn by 0.34 Å"}, "atoms_within_3.5_Å_xyz": "O 0.00 0.00 0.00; H 0.70 -0.26 -0.61; H 0.43 0.05 0.90; Zn -1.44 -1.50 0.22; O 1.28 0.07 2.38; O -1.38 -1.47 2.17; O -0.35 -2.99 -0.36; Zn 1.53 1.96 2.13; Zn 1.59 -2.89 -0.41; O 2.30 -1.67 -1.75; O 1.65 -2.44 1.67; O -3.15 -1.22 -0.63; Ga 0.25 -1.96 2.82", "its_own_atoms'_wavenumbers_cm⁻¹": [3682, 3064, 1644, 973, 641, 545, 301, 188, 118], "formation_energy_eV": {"r²SCAN": -1.03, "HSE06": -0.77, "DD-PBE0": -0.78, "HISS": -0.83, "HSE06, relaxed": -0.77}, "to_add_for_a_free_energy_eV": {"against": "0.01 bar of H₂O", "100 °C": 0.82}}}], "two_hydroxyls_over_the_whole_molecule_eV": {"r²SCAN": -0.12, "HSE06": -0.23, "DD-PBE0": -0.23, "HISS": -0.26, "HSE06, relaxed": -0.23}, "note_on_the_runs": "A run of rough relaxations has up to four, with the time of all and the steps of the longest.", "run_times": ["rough r²SCAN relaxations of a search, in our DFT code, 44 runs (168 to 171 atoms): 249 to 3,105 s each on 4 vCPUs (AMD EPYC, Intel Xeon).", "relaxations with a learned potential, and not DFT (171 atoms): 6 s on one shared H100.", "r²SCAN relaxation and single point, in our DFT code, 2 runs (171 atoms): 423 to 435 s each on 8 vCPUs (Intel Xeon).", "single points in HSE06, DD-PBE0, HISS, with the search for lower states, in our DFT code, 3 runs (168 to 171 atoms): 43 to 46 s each on one H100.", "HSE06 relaxation and single point, in our DFT code, 3 runs (168 to 171 atoms): 23 to 28 s each on one H100.", "r²SCAN force constants by finite differences, in our DFT code, 3 runs (168 to 171 atoms): 818 to 1,624 s each on 8 vCPUs (Intel Xeon).", "the molecule H₂O in each method, with its modes, in our DFT code (3 atoms): 365 s on 8 vCPUs (Intel Xeon).", "rough r²SCAN relaxations of a search, in our DFT code (168 atoms): 11 s on one H200.", "r²SCAN relaxation and single point, in our DFT code (168 atoms): 18 s on one H200.", "single points in r²SCAN, HSE06, DD-PBE0, HISS, with the search for lower states, in our DFT code (168 atoms): 125 s on one H200.", "single points in HSE06, with the search for lower states, in our DFT code (168 atoms): 43 s on one H100."]}